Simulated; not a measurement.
{"formula": "Nb6RhPt5", "space_group": "Immm", "property": "relaxed structure and formation energy", "method": {"name": "r²SCAN", "program": "dft", "known_error": "On alloys and other crystals with few anions or none in our tests, it missed measured formation enthalpies by 0.05 eV per atom and volumes by 1.5% on average. Its competing phases and elements may have used any of our builds. Put on one zero, their energies agreed within 0.13 meV per atom in nine of ten, but about one magnetic run in fifty ended in another state."}, "notes": ["A learned potential took the relaxation's first steps, and DFT finished it. No distortion of lower symmetry was looked for, except any that an order of spins or orbitals brings, so the crystal may be unstable against one.", "The values with spin–orbit coupling rest on a further run, with no atom moved. All the others leave it out.", "The hull is built from a list of measured and predicted phases of these elements, in the same method. Most of those were relaxed by a learned potential and then loosely by DFT, which in a few left the potential's cell as it was.", "In our tests the cohesive energies of 22 transition metals missed by 0.4 eV per atom on average, and a compound carries its elements' errors in proportion.", "The states at the Fermi level are averaged over about 0.1 eV.", "A label such as Nb1 counts that element's sites, in the structure's order.", "The formation energy is relative to bcc Nb, fcc Rh and fcc Pt.", "Our list of phases has no other structure of this formula, so none was compared."], "values": {"formation_energy_eV_per_atom": -0.68, "energy_above_hull_meV_per_atom": 0, "cohesive_energy_eV_per_atom": 6.72, "band_gap_eV": 0.0, "states_at_fermi_level_per_eV_per_atom": 0.56, "unenhanced_sommerfeld_coefficient_mJ_per_K2_per_mol_of_atoms": 1.31, "density_g_per_cm3": 14.1, "volume_Å3_per_atom": 16.05, "magnetic_order": "none", "formation_energy_with_spin_orbit_eV_per_atom": -0.679, "band_gap_with_spin_orbit_eV": 0.0, "states_at_fermi_level_with_spin_orbit_per_eV_per_atom": 0.54, "dimensions_of_bonding": 3, "is_polar": false, "nearest_neighbours_Å": {"Nb–Nb": 2.8, "Pt–Pt": 2.8, "Rh–Pt": 2.81}, "neighbours": {"Nb1": "4 Nb at 2.80 Å, 2 Rh at 2.82 Å and 6 Pt (2 at 2.83, 2 at 2.86 and 2 at 2.87 Å) [cuboctahedron]", "Nb2": "4 Nb (2 at 2.80 and 2 at 2.82 Å), 1 Rh at 2.83 Å and 7 Pt (2 at 2.83, 2 at 2.85 and 3 at 2.86 Å) [cuboctahedron]", "Rh": "4 Pt at 2.81 Å and 8 Nb (4 at 2.82 and 4 at 2.83 Å) [cuboctahedron]", "Pt1": "4 Pt at 2.80 Å and 8 Nb (4 at 2.85 and 4 at 2.87 Å) [cuboctahedron]", "Pt2": "2 Pt at 2.81 Å, 2 Rh at 2.81 Å and 8 Nb (6 at 2.83 and 2 at 2.86 Å) [cuboctahedron]", "Pt3": "4 Pt (2 at 2.80 and 2 at 2.81 Å) and 8 Nb (2 at 2.85 and 6 at 2.86 Å) [cuboctahedron]"}, "shortest_distances_of_other_pairs_Å": {"Rh–Rh": 3.97}, "lowest_mixture_of_other_formulas": [{"formula": "Nb4RhPt3", "space_group": "C2/m", "share_of_atoms": 0.667, "formation_energy_eV_per_atom": -0.665, "structure_is_from": "OQMD"}, {"formula": "NbPt", "space_group": "P4/mmm", "share_of_atoms": 0.333, "formation_energy_eV_per_atom": -0.71, "structure_is_by_analogy": true}], "energy_above_that_mixture_meV_per_atom": -1}, "structure": {"cell": {"a": 3.969, "b": 8.15, "c": 11.906}, "sites": [["Nb", "4g", 0, 0.2462, 0], ["Nb", "8l", 0, 0.2519, 0.3342], ["Rh", "2b", 0, 0.5, 0.5], ["Pt", "2c", 0.5, 0.5, 0], ["Pt", "4i", 0, 0, 0.1673], ["Pt", "4j", 0.5, 0, 0.3341]], "relaxed_in": "r²SCAN", "before_relaxation": {"source": "a calculated one from the Alexandria database", "space_group": "Immm", "cell": {"a": 4.012, "b": 8.195, "c": 11.982}, "sites": [["Nb", "4g", 0, 0.2465, 0], ["Nb", "8l", 0, 0.2518, 0.3342], ["Rh", "2b", 0, 0.5, 0.5], ["Pt", "2c", 0.5, 0.5, 0], ["Pt", "4i", 0, 0, 0.1673], ["Pt", "4j", 0.5, 0, 0.3341]]}}, "notes_on_the_results": {"notes": ["No lower state came from starting with parallel or opposed spins."]}, "run_times": {"relaxation_and_ground_state": ["The learned potential PET-MAD, first guess at the structure, which DFT may not use (12 atoms): 11 s on 4 vCPUs (AMD EPYC).", "r²SCAN single point, 11 runs (12 atoms): from 11 s (216 k-points, light settings) to 32 s (432 k-points) on 4 vCPUs (AMD EPYC), summing to 4.3 min.", "r²SCAN single point (24 atoms, 108 k-points, spin-polarised, light settings): 24 s on 16 vCPUs (AMD EPYC).", "r²SCAN relaxation, 2 runs (12 atoms): 15 s (288 k-points, 5 steps) and 15 s (432 k-points, 4 steps) on 16 vCPUs (AMD EPYC).", "r²SCAN single point with band energies (12 atoms, 288 k-points, bands at 193 k-points): 18 s on 16 vCPUs (AMD EPYC).", "r²SCAN single point with density of states (12 atoms, 128 k-points, 1,024-point k-mesh for the density of states): 13 s on 16 vCPUs (AMD EPYC).", "r²SCAN+SOC single point with density of states (12 atoms, 128 k-points, 1,024-point k-mesh for the density of states): 45 s on 16 vCPUs (AMD EPYC).", "Together these used 53 vCPU-minutes."]}}